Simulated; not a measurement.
{"formula": "ErZn2", "space_group": "Imma", "property": "relaxed structure and formation energy", "method": {"name": "r²SCAN", "program": "our DFT code", "known_error": "On compounds of trivalent lanthanides with 4f in the core in our tests, it missed measured volumes by 1.5% and five formation enthalpies by 0.1 eV per atom on average. Its competing phases and elements may have used one too. Put on one zero, their energies agreed within 0.13 meV per atom in nine of ten, but about one magnetic run in fifty ended in another state."}, "notes": ["A learned potential took the relaxation's first steps, and DFT finished it. No distortion of lower symmetry was looked for, except any that an order of spins or orbitals brings, so the crystal may be unstable against one.", "The hull is built from a list of measured and predicted phases of these elements, in the same method. Most of those were relaxed by a learned potential and then loosely by DFT, which in a few left the potential's cell as it was.", "The states at the Fermi level are averaged over about 0.1 eV.", "Er is calculated as trivalent, with its 4f electrons held in the core, so their moment and levels are left out. Its PAW file is pslibrary's, regenerated with an added f projector that was set by agreement with VASP."], "structure": {"cell": {"a": 4.389, "b": 6.957, "c": 7.489}, "sites": [["Er", "4e", 0, 0.25, 0.0277], ["Zn", "8h", 0, 0.0415, 0.666]], "relaxed_in": "r²SCAN", "before_relaxation": {"source": "a calculated one from the Materials Project", "space_group": "Imma", "cell": {"a": 4.406, "b": 6.945, "c": 7.481}, "sites": [["Er", "4e", 0, 0.25, 0.03], ["Zn", "8h", 0, 0.0442, 0.666]]}}, "values": {"formation_energy_eV_per_atom": -0.448, "energy_above_hull_meV_per_atom": 0, "band_gap_eV": 0.0, "states_at_fermi_level_per_eV_per_atom": 0.48, "unenhanced_sommerfeld_coefficient_mJ_per_K2_per_mol_of_atoms": 1.13, "density_g_per_cm3": 8.66, "volume_Å3_per_atom": 19.05, "magnetic_order_without_4f_moments": "none", "dimensions_of_bonding": 3, "is_polar": false, "nearest_neighbours_Å": {"Zn–Zn": 2.53, "Er–Zn": 3.0}, "neighbours": {"Er": "12 Zn at 3.00 to 3.16 Å and 2 Er at 3.50 Å", "Zn": "4 Zn (2 at 2.53, 1 at 2.55 and 1 at 2.90 Å) and 6 Er at 3.00 to 3.16 Å"}, "lowest_mixture_of_other_formulas": [{"formula": "ErZn3", "space_group": "Pnma", "share_of_atoms": 0.667, "formation_energy_eV_per_atom": -0.403, "structure_is_from": "the Materials Project"}, {"formula": "ErZn", "space_group": "Pm-3m", "share_of_atoms": 0.333, "formation_energy_eV_per_atom": -0.394, "structure_is_from": "the Materials Project"}], "energy_above_that_mixture_meV_per_atom": -48}, "notes_on_the_results": {"notes": ["The formation energy is relative to hcp Er (with weak ferromagnetic 5d moments in r²SCAN; another order or stacking of that metal may lie slightly lower) and hcp Zn.", "Learned potentials relaxed some other structures of this formula and put them higher, and DFT didn't calculate them, so one may still be lower. The nearest are in space groups P6/mmm, P6_3/mmc and Fd-3m, and are estimated to lie about 10, 70 and 75 meV per atom higher.", "The relaxed crystal is itself among the listed phases, one from the Materials Project, and the Materials Project or the COD lists a sample in its space group.", "Formation energies here have false steps from one lanthanide to the next. The energy above the hull mostly cancels these steps. These calculations overstate the lanthanides' contraction. In our r²SCAN tests against measured cells, insulators' volumes were typically 2% too large with Pr or Nd and 1 to 2% too small with Dy to Tm, against 0.5% too large with Y, La or Lu.", "No lower state came from starting with parallel or opposed spins.", "In r²SCAN the crystal came out without moments, but a metal with much Er can have a lower state with weak 5d moments, as the element has. Its formation energy, and any height above the hull, would then be slightly too high."]}, "run_times": {"relaxation_and_ground_state": ["The learned potential PET-OMat, first guess at the structure, which DFT may not use (6 atoms): 8 s on 4 vCPUs (Intel Xeon).", "Our DFT code, r²SCAN single point, 12 runs: from 4 s (6 atoms, 320 k-points, light settings) to 56 s (12 atoms, 160 k-points, spin-polarised, light settings) on 4 vCPUs, summing to 3.7 min.", "Our DFT code, r²SCAN relaxation, 2 runs (6 atoms): 17 s (360 k-points, 6 steps) and 35 s (768 k-points, 5 steps) on 4 vCPUs (Intel Xeon).", "Our DFT code, r²SCAN single point with band energies (6 atoms, 384 k-points, bands at 317 k-points): 9 s on 16 vCPUs (AMD EPYC).", "Together these used 21 vCPU-minutes."]}}